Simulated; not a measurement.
{"formula": "TlCu2Br8", "space_group": "P-1", "property": "band gap", "method": {"name": "HSE06, without phonons or spin–orbit coupling, but for the values that name the coupling", "program": "dft", "known_error": "In our tests on 44 magnetic insulators of 3d metals, HSE06 missed the measured gap, mostly an edge of absorption, by 0.7 eV on average, and was usually too wide."}, "notes": ["Whether the gap is direct is judged in the zone of the magnetic cell, which is twice as large as the crystal's primitive cell and folds its bands.", "HSE06 can hold up moments and open a false gap in a compound of more than divalent copper that is really a metal.", "That is with the moments along c, and is only an estimate, since a magnet's band edges may be other states in the two methods.", "The remaining notes are on the crystal's structure and ground state.", "r²SCAN binds monovalent Cu in halides too weakly against divalent Cu and the metal, by 0.3 to 0.5 eV for each Cu atom in our tests against measurement. So it makes the real CuCl, CuBr and CuI unstable, and halides with less Cu too stable.", "r²SCAN+rVV10 can choose the wrong magnetic order, or give one to a crystal that really has none."], "caution": "The crystal's structure or ground state is in some doubt; see the notes after the results.", "values": {"band_gap_eV": 1.4, "gap_type": "indirect", "least_direct_gap_eV": 1.47, "band_gap_with_spin_orbit_eV": 1.38, "sizes_of_the_largest_moments_within_atomic_spheres_μB": {"Cu": 0.49, "Br": 0.13}}, "structure": {"cell": {"a": 6.842, "b": 7.557, "c": 12.923, "alpha": 105.77, "beta": 99.89, "gamma": 93.44}, "sites": [["Tl", "2i", 0.0843, 0.4596, 0.2528], ["Cu", "2i", 0.0528, 0.7528, 0.5331], ["Cu", "2i", 0.2521, 0.6186, 0.0218], ["Br", "2i", 0.0926, 0.3369, 0.8805], ["Br", "2i", 0.1546, 0.8204, 0.9132], ["Br", "2i", 0.1925, 0.193, 0.3533], ["Br", "2i", 0.1991, 0.4616, 0.6133], ["Br", "2i", 0.2848, 0.7613, 0.4176], ["Br", "2i", 0.2975, 0.979, 0.6716], ["Br", "2i", 0.3934, 0.4328, 0.137], ["Br", "2i", 0.4369, 0.9017, 0.14]], "relaxed_in": "r²SCAN+rVV10", "starting_structure": "a calculated one from the Alexandria database"}, "ground_state": {"method": "r²SCAN+rVV10", "program": "dft", "energy_above_hull_meV_per_atom": 64, "band_gap_eV": 0.46, "band_gap_with_spin_orbit_eV": 0.44, "magnetic_order": "antiferromagnetic", "kind_of_order_is_decided_in_this_method": false}, "notes_on_the_results": {"notes": ["The gap with spin–orbit coupling is HSE06's, less the 0.02 eV that the coupling takes from the gap in r²SCAN+rVV10 on this structure.", "The coupling changes the ground state's gap by at most a third, and on average narrows its direct gaps by under a third of the least one, so the bands are taken not to be inverted by it.", "The remaining notes are on the crystal's structure and ground state.", "The crystal's relaxation began in space group C2/m with 11 atoms in the primitive cell, and didn't keep that symmetry.", "The magnetic order is undecided, since the lowest states are too close to rank with confidence.", "The gap depends on the order: in r²SCAN+rVV10 and on the same k-points, another state, with a net moment of 1.0 μB per formula unit, has a gap that is 0.08 eV narrower.", "Against the structure on which the magnetic orders were first compared, the lowest one's relaxation strains the crystal by up to 6.0% and shifts atoms by up to 1.07 Å.", "The ground state's band edges weren't searched for again with spin–orbit coupling, so its gap with that may be too wide."]}, "run_times": {"this_property": ["HSE06 single point with band energies (44 atoms, 4 k-points, bands at 7 k-points, spin-polarised): 5.0 min on 32 vCPUs (Intel Xeon)."]}}